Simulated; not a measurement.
{"formula": "Sc2V4Ga3C3", "space_group": "C2/c", "property": "relaxed structure and formation energy", "method": {"name": "r²SCAN", "program": "dft", "known_error": "On magnetic metals in our tests, it missed measured formation enthalpies by 0.08 eV per atom and volumes by 2% on average. Its competing phases and elements may have used any of our builds. Put on one zero, their energies agreed within 0.13 meV per atom in nine of ten, but about one magnetic run in fifty ended in another state."}, "notes": ["A learned potential took the relaxation's first steps, and DFT finished it. No distortion of lower symmetry was looked for, except any that an order of spins or orbitals brings, so the crystal may be unstable against one.", "The hull is built from a list of measured and predicted phases of these elements, in the same method. Most of those were relaxed by a learned potential and then loosely by DFT, which in a few left the potential's cell as it was.", "In our tests the cohesive energies of 22 transition metals missed by 0.4 eV per atom on average, and a compound carries its elements' errors in proportion.", "The states at the Fermi level are averaged over about 0.1 eV.", "A label such as V1 counts that element's sites, in the structure's order.", "Our list of phases has no other structure of this formula, so none was compared."], "caution": "Some of these results are doubtful; see the notes after them.", "values": {"formation_energy_eV_per_atom": -0.691, "energy_above_hull_meV_per_atom": 0, "cohesive_energy_eV_per_atom": 5.53, "band_gap_eV": 0.0, "states_at_fermi_level_per_eV_per_atom": 0.55, "unenhanced_sommerfeld_coefficient_mJ_per_K2_per_mol_of_atoms": 1.28, "density_g_per_cm3": 5.74, "volume_Å3_per_atom": 12.98, "magnetic_order": "ferromagnetic", "kind_of_order_is_decided_in_this_method": false, "net_moment_μB_per_formula_unit": 0.91, "dimensions_of_bonding": 3, "is_polar": false, "nearest_neighbours_Å": {"V–C": 1.99, "Sc–C": 2.3, "Ga–Ga": 2.64}, "neighbours": {"Sc": "3 C (2 at 2.30 and 1 at 2.31 Å), 8 V at 2.98 to 3.13 Å, 6 Ga at 3.04 to 3.38 Å and 2 Sc at 3.33 and 3.60 Å", "V1 and V2": "3 C at 1.99 to 2.03 Å, 5 V at 2.69 to 3.10 Å, 3 Ga at 2.71 to 2.74 Å and 4 Sc at 2.98 to 3.13 Å", "Ga1 and Ga2": "4 Ga at 2.64 to 2.65 Å, 4 V at 2.71 to 2.74 Å and 4 Sc at 3.04 to 3.38 Å", "C1 and C2": "4 V at 1.99 to 2.03 Å and 2 Sc at 2.30 to 2.31 Å [CV₄Sc₂ octahedron, angles 83 to 101°]"}, "lowest_mixture_of_other_formulas": [{"formula": "V6C5", "space_group": "P3_112", "share_of_atoms": 0.458, "formation_energy_eV_per_atom": -0.662, "structure_is_from": "the Materials Project"}, {"formula": "ScGa", "space_group": "Cmcm", "share_of_atoms": 0.208, "formation_energy_eV_per_atom": -0.683, "structure_is_from": "the Materials Project"}, {"formula": "Sc3Ga5", "space_group": "Pnma", "share_of_atoms": 0.167, "formation_energy_eV_per_atom": -0.655, "structure_is_from": "the Materials Project"}, {"formula": "V2GaC", "space_group": "P6_3/mmc", "share_of_atoms": 0.167, "formation_energy_eV_per_atom": -0.586, "structure_is_from": "the Materials Project"}], "energy_above_that_mixture_meV_per_atom": -38}, "structure": {"cell": {"a": 9.124, "b": 5.259, "c": 13.358, "beta": 103.55}, "sites": [["Sc", "8f", 0.0405, 0.0793, 0.8887], ["V", "8f", 0.1098, 0.4049, 0.0766], ["V", "8f", 0.2298, 0.4224, 0.4235], ["Ga", "4e", 0, 0.4419, 0.25], ["Ga", "8f", 0.2378, 0.1518, 0.2522], ["C", "4c", 0.25, 0.25, 0], ["C", "8f", 0.0866, 0.26, 0.4999]], "relaxed_in": "r²SCAN", "before_relaxation": {"source": "a calculated one from the Open Quantum Materials Database", "space_group": "C2/c", "cell": {"a": 9.17, "b": 5.287, "c": 13.386, "beta": 103.58}, "sites": [["Sc", "8f", 0.041, 0.0795, 0.8895], ["V", "8f", 0.1096, 0.4052, 0.076], ["V", "8f", 0.2298, 0.4223, 0.4241], ["Ga", "4e", 0, 0.4378, 0.25], ["Ga", "8f", 0.2393, 0.1527, 0.2521], ["C", "4c", 0.25, 0.25, 0], ["C", "8f", 0.0861, 0.2585, 0.5]]}}, "notes_on_the_results": {"notes": ["Through its 3 C, Sc shares edges with 1 Sc and 2 V, and corners with 1 Sc (Sc–C–Sc 180°) and 8 V. Through its 3 C, each V shares edges with 1 Sc and 2 V, and corners with 4 Sc and 5 V (V–C–V 95 to 180°). That count leaves out Ga.", "The formation energy is relative to hcp Sc (ferromagnetic in r²SCAN, unlike the real metal; the moments lower that metal by about 40 meV per Sc atom), bcc V, α-Ga and graphite.", "The relaxed crystal is itself among the listed phases, one from OQMD.", "The magnetic order is undecided, since the lowest states are too close to rank with confidence. DFT often gives a metal weak moments that the real one lacks, so this one's may not be real."]}, "run_times": {"relaxation_and_ground_state": ["The learned potential PET-OMat, first guess at the structure, which DFT may not use (24 atoms): 9 s on 4 vCPUs (Intel Xeon).", "r²SCAN single point, 12 runs: from 7 s (24 atoms, 120 k-points, light settings) to 75 s (24 atoms, 120 k-points, spin-polarised, light settings) on 16 vCPUs, summing to 7.8 min.", "r²SCAN relaxation, 2 runs (24 atoms, 144 k-points): 21 s (4 steps) and 49 s (spin-polarised, 6 steps) on 16 vCPUs (AMD EPYC).", "r²SCAN single point with band energies (24 atoms, 300 k-points, bands at 234 k-points, spin-polarised): 76 s on 16 vCPUs (AMD EPYC).", "Together these used 2.7 vCPU-hours."]}}